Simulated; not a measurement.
{"formula": "CoO", "space_group": "Fm-3m", "property": "the elastic constants, and the bulk, shear and Young's moduli", "method": {"name": "small strains, starting from the crystal as relaxed in vdW-DF2", "program": "VASP 6.6.1", "run_in": "vdW-DF2", "as_run": ["VASP strained the relaxed crystal, in vdW-DF2."], "in_general": "The cell is strained slightly along each independent direction, its atoms are relaxed, and the elastic constants are read from the stresses, in the ground state's own method and magnetic order. The moduli are Hill's means for a dense polycrystal at 0 K. They say how a perfect crystal gives at first, and nothing of when it yields or breaks. Our DFT code, VASP or ABINIT gives the forces and stresses, and our own scripts fit the constants to them. Outside our DFT code they also relax the atoms, and they correct VASP's stress for its cutoff."}, "notes": ["VASP strained the relaxed crystal, in vdW-DF2."], "caution": "Some of these results are doubtful; see the notes after them.", "values": {"bulk_modulus_in_GPa": null, "shear_modulus_in_GPa": null, "Young's_modulus_in_GPa": null}, "structure": {"cell": {"a": 4.358}, "sites": [["Co", "4a", 0, 0, 0], ["O", "4b", 0.5, 0.5, 0.5]], "relaxed_in": "vdW-DF2", "starting_structure": "a measured one from the Crystallography Open Database"}, "notes_on_the_results": {"notes": ["Stiffness: no reliable result. The energy jumps in a strained cell, as it does where the electrons end in another state, so the stresses give no reliable elastic constants.", "A linear fit to the stresses all the same gives, in GPa, C₁₁ = 312, C₁₂ = 57.5, C₄₄ = 5.7 (atoms relaxed under strains of about 1%, averaged over magnetic domains). By those the crystal would be mechanically unstable. These numbers may be far off, and don't count as results."]}, "run_times": {"this_calculation": ["The learned potential PET-OMat, finite-difference Hessian to precondition DFT's relaxation, 5 runs (4 atoms): 1 s each on 4 vCPUs, summing to 5 s.", "VASP, vdW-DF2 relaxation in a fixed cell for the elastic constants, 5 runs (4 atoms, 24×24×24 k-mesh, spin-polarised, 1 step): 18 min to 3.2 h each on 16 vCPUs, summing to 12 h.", "Together these used 187 vCPU-hours."]}}